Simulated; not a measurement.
{"formula": "PdRuBr6", "space_group": "C2/m", "property": "refractive index and optical absorption", "method": {"name": "r²SCAN+rVV10 by independent particles, moved to HSE06's gap, without excitons, local fields, phonons or spin–orbit coupling", "program": "dft", "known_error": "We have no test on magnets, and in our tests on 54 other crystals with direct gaps over 1.2 eV, it missed the refractive index measured below the gap by 3% on average."}, "notes": ["The onsets share the error of HSE06's gap. In our one test on a magnet of a 4d or 5d metal HSE06's gap was about 2 eV wider than the measured one, and in 44 magnetic insulators of 3d metals it missed by 0.7 eV on average.", "The remaining notes are on the crystal's structure and ground state.", "Without a U, the gap in r²SCAN+rVV10 of a compound with moments on an open d shell can be several times too narrow.", "r²SCAN+rVV10 can choose the wrong magnetic order, or give one to a crystal that really has none."], "caution": "Some of these results are doubtful; see the notes after them.", "structure": {"cell": {"a": 6.646, "b": 10.744, "c": 6.682, "beta": 114.15}, "sites": [["Pd", "2a", 0, 0, 0], ["Ru", "2d", 0, 0.5, 0.5], ["Br", "4i", 0.2851, 0, 0.7179], ["Br", "8j", 0.2408, 0.1588, 0.2447]], "relaxed_in": "r²SCAN+rVV10", "starting_structure": "a calculated one from the Alexandria database"}, "values": {"refractive_index_at_long_wavelengths": 2.72, "electronic_permittivity": 7.39, "refractive_index_at_589_nm": 3.14, "refractive_index_at_589_nm_by_polarisation": {"at 35° from b": 2.85, "at 51° from a": 3.11, "at 28° from c": 3.44}, "birefringence_at_long_wavelengths": 0.45, "birefringence_at_589_nm": 0.594, "abbe_number": null, "onset_of_direct_absorption_at_1_per_μm_eV": 1.54, "onset_above_band_gap_eV": 0.08, "onset_of_direct_absorption_at_10_per_μm_eV": 1.87, "direct_absorption_at_589_nm_per_μm": 19, "efficiency_of_an_ideal_solar_cell_0.5_μm_thick_by_direct_absorption_percent": 29.3}, "ground_state": {"method": "r²SCAN+rVV10", "program": "dft", "energy_above_hull_meV_per_atom": 16, "magnetic_order": "antiferromagnetic"}, "notes_on_the_results": {"notes": ["Every transition is moved up by 0.92 eV, which makes the least direct gap 1.54 eV, as in HSE06. The band gap in HSE06 is 1.46 eV, and without phonons nothing is absorbed between the two.", "The transition across r²SCAN+rVV10's least direct gap is weak: its Kane energy 2|p|²/m is 0.11 eV, as a mean over polarisations. The first transition at that point whose mean Kane energy is 1 eV or more lies 1.70 eV higher.", "The polarisations' onsets lie close together: their spread, from where one reaches 1 per μm to where all do, is 0.05 eV.", "Up to 9 eV, the mean ε₂, smoothed by 0.1 eV, has peaks of 5.8 at 2.0 eV, 7.9 at 3.4 eV and 6.1 at 4.3 eV.", "Light of 589 nm lies above the direct gap, so the index there is the real part of a complex one, which we haven't tested and which can change fast with the wavelength. The mean index doesn't rise from 656 nm to 486, where it is 3.81 and 2.90, so it has no Abbe number.", "Sunlight (AM1.5G) offers 30.5 mA/cm² above the band gap of 1.46 eV, of which a film 500 nm thick on a mirror, with no reflection at its front, absorbs 27.4 by direct transitions. With only the radiative loss of a perfect absorber with that gap, a film's efficiency would be 29.3%. That is as uncertain as the absorption near the edge.", "The shift exceeds the gap that it corrects, so the strength of the absorption near the edge is uncertain. Where that absorption is strong, the index is uncertain too, even at long wavelengths. In a magnet one shift for all transitions is crude, and those within an ion's own shell, which colour many such crystals, are missing. Its magnetic order, with its orbitals, has less symmetry than the given structure, and so adds to any difference between polarisations. Domains, or warmth, would average that part out. Local fields would lower the index and the absorption most for light polarised perpendicular to its chains.", "The remaining notes are on the crystal's structure and ground state.", "The ground state leaves out spin–orbit coupling, which is strong on Ru, and can change or remove the moments, and with them the order and any gap."]}, "run_times": {"this_property": ["HSE06 single point with band energies (16 atoms, 18 k-points, bands at 13 k-points, spin-polarised): 86 s on 16 vCPUs (Intel Xeon).", "r²SCAN+rVV10 single point with independent-particle optics (16 atoms, 90 k-points, 174 bands, k·p interpolation between the k-points, spin-polarised): 3.0 min on 16 vCPUs (Intel Xeon).", "r²SCAN+rVV10 single point with independent-particle optics (16 atoms, 90 k-points, 1 k-point for the optics, 45 empty bands, spin-polarised): 1.9 min on 16 vCPUs (Intel Xeon).", "Together these used 1.7 vCPU-hours."]}}